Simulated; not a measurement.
{"formula": "ZnInMoF6", "space_group": "P312", "property": "magnetic ground state among collinear orders", "method": {"name": "r²SCAN+U (U = 2.7 eV on Mo)", "program": "dft", "known_error": "On oxides and halides with a U in our tests, it told rightly whether a magnet has a net moment or is an antiferromagnet in 158 of 184, missed measured ordered moments by 0.3 μB on average, and gave an order to 10 of 11 that really have none. Its competing phases and elements may have used any of our builds. Put on one zero, their energies agreed within 0.13 meV per atom in nine of ten, but about one magnetic run in fifty ended in another state."}, "notes": ["The moments are spins alone, and a site's is that within a sphere whose radius is about 0.4 of its atom's shortest bond. That holds only a third to three quarters of a 4d or 5d ion's spin.", "The gap in r²SCAN+U may be too narrow, but a U on Mo or W can also open a gap in a crystal that is really a metal."], "caution": "Some of these results are doubtful; see the notes after them.", "values": {"magnetic_order": "ferromagnetic", "kind_of_order_is_decided_in_this_method": false, "net_moment_μB_per_formula_unit": 3.0, "magnetisation_T": 0.23, "site_moments_μB": {"Mo": 1.77}, "list_of_orders": [{"order": "spins opposed in 2/3 of the Mo–Mo pairs at 5.50 Å and all at 5.88 Å", "energy_meV_per_magnetic_atom": -0.2}, {"order": "spins opposed in 2/3 of the Mo–Mo pairs at 5.50 Å and none at 5.88 Å", "energy_meV_per_magnetic_atom": -0.2}, {"order": "parallel spins", "energy_meV_per_magnetic_atom": 0}, {"order": "spins opposed in none of the Mo–Mo pairs at 5.50 Å and all at 5.88 Å", "energy_meV_per_magnetic_atom": 0.0}]}, "structure": {"cell": {"a": 5.499, "c": 5.883}, "sites": [["Zn", "1a", 0, 0, 0], ["In", "1d", "1/3", "2/3", 0.5], ["Mo", "1e", "2/3", "1/3", 0], ["F", "6l", 0.3293, 0.0308, 0.1842]], "relaxed_in": "r²SCAN+U (U = 2.7 eV on Mo)", "starting_structure": "a calculated one from the Alexandria database"}, "ground_state": {"method": "r²SCAN+U", "program": "dft", "energy_above_hull_meV_per_atom": 63}, "notes_on_the_results": {"notes": ["By their coarse meshes of k-points, the list's energies can be several meV off.", "The lowest orders that were compared lie within 1 meV per magnetic atom of each other, so in this method the crystal would order only below about 10 K, if at all, unless other pairs of spins couple more strongly.", "The lowest calculated mixture of competing phases rests on the fitted energy of Mo, with which that metal's compounds are usually off by 0.1 eV for each of its atoms, and seldom by over 0.3. Alloys and other metal-rich compounds of Mo are left out in r²SCAN+U, and one of them might lower the mixture.", "The magnetic order is undecided, since the lowest states are too close to rank with confidence. One of them has opposed spins and no net moment, and the values are for another.", "No state is clearly lower than this one, of those found from five collinear starts. The list's distances and energies, per Mo, are from rougher runs with fewer k-points, on the structure relaxed from parallel spins. With the full k-points, and relaxed only where that promised a gain, the best other state lies 0.2 meV per Mo lower. That is so slight that parallel spins are shown by convention. The gap depends on the order: in r²SCAN+U and on the same k-points, another state, with opposed spins and no net moment, has a gap that is 0.21 eV wider. The list leaves out the state without moments, which lies at +3255."]}}